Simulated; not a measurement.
{"formula": "La3ZnSn2", "space_group": "Pnma", "property": "electric field gradients and quadrupole couplings", "method": {"name": "r²SCAN", "program": "dft", "known_error": "In our tests on 74 crystals, none a known magnet or with a U, 83 quadrupole couplings lay typically 10% from the measured ones, but small ones can be far off, and in four salts with nearly degenerate d orbitals Fe's Mössbauer splittings were mostly 1.6 to 3 times too large."}, "notes": ["The gradients are for atoms at rest. Vzz is the tensor's principal value of largest size. A coupling is the size of eQVzz/h, for the isotope's tabulated quadrupole moment Q (Stone, IAEA, INDC(NDS)-0833, 2021). A site's number counts its element's sites in the structure's order.", "Spin–orbit coupling is left out, which can move the gradients at and beside Sn. In our tests it moved some heavy elements' by next to nothing, and Bi's in Bi₂Se₃ by over half.", "The gradients are those of the magnetic state, whose order, uneven filling of the orbitals or slight distortion can give a site a gradient or an asymmetry that the structure's symmetry forbids. Where it makes a site's atoms differ, the largest is given. An NQR line leaves out the hyperfine field of that order, which would split it.", "The remaining notes are on the crystal's structure and ground state.", "r²SCAN can give a metal moments that are too large, or that the real one lacks, and can choose the wrong order."], "caution": "Some of these results are doubtful; see the notes after them.", "values": {"sites": {"La1": {"Vzz_1e21_V_per_m2": -1.46, "asymmetry": 0.41, "Vzz_axis": "at 56° to its shortest bond (to Zn)", "isotope": "139La", "quadrupole_coupling_size_MHz": 7.28, "highest_NQR_line_MHz": 1.53}, "La2": {"Vzz_1e21_V_per_m2": 3.79, "asymmetry": 0.01, "Vzz_axis": "at 89° to its shortest bond (to Zn)", "isotope": "139La", "quadrupole_coupling_size_MHz": 18.9, "highest_NQR_line_MHz": 4.04}, "La3": {"Vzz_1e21_V_per_m2": 8.67, "asymmetry": 0.42, "Vzz_axis": "towards a neighbouring Sn", "isotope": "139La", "quadrupole_coupling_size_MHz": 43.2, "highest_NQR_line_MHz": 9.09}, "Zn": {"Vzz_1e21_V_per_m2": -0.89, "asymmetry": 0.42, "isotope": "67Zn", "quadrupole_coupling_size_MHz": 2.63, "highest_NQR_line_MHz": 0.764}, "Sn1": {"Vzz_1e21_V_per_m2": 9.76, "asymmetry": 0.92}, "Sn2": {"Vzz_1e21_V_per_m2": 8.62, "asymmetry": 0.75}}}, "structure": {"cell": {"a": 12.839, "b": 4.617, "c": 12.556}, "sites": [["La", "4c", 0.0533, 0.25, 0.1203], ["La", "4c", 0.2035, 0.25, 0.8013], ["La", "4c", 0.3752, 0.25, 0.0659], ["Zn", "4c", 0.146, 0.25, 0.3487], ["Sn", "4c", 0.3035, 0.25, 0.5013], ["Sn", "4c", 0.4729, 0.25, 0.8207]], "relaxed_in": "r²SCAN", "starting_structure": "a calculated one from the Alexandria database"}, "ground_state": {"method": "r²SCAN", "program": "dft", "energy_above_hull_meV_per_atom": 34, "magnetic_order": "ferromagnetic", "kind_of_order_is_decided_in_this_method": false}, "notes_on_the_results": {"notes": ["At Zn, Sn1 and Sn2, a coarser mesh of k-points may change the gradient by up to a quarter, or by 0.04 × 10²¹ V/m² where it is small.", "Where the asymmetry is near 1, Vzz's sign and axis say little.", "The remaining notes are on the crystal's structure and ground state.", "The magnetic order is undecided, since the lowest states are too close to rank with confidence."]}, "run_times": {"this_property": ["r²SCAN single point with electric field gradients, 2 runs (24 atoms, spin-polarised): 2.4 min (126 k-points) and 4.5 min (264 k-points) on 16 vCPUs (Intel Xeon)."]}}